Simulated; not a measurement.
{"material": "amorphous MgO on Si", "family": "amorphous insulators on silicon, germanium and other cubic channels", "design": {"channel": "Si", "host": "Mg", "guest": null, "share": 0.3, "nitrogen": 0}, "what": "one periodic stack of amorphous MgO and Si(001), with two interfaces", "formula": "Mg73O89Si88", "method": "A stack is periodic, with two abrupt interfaces on Si(001), and has no native oxide, interlayer, hydrogen or fixed charge. The insulator has just enough extra anions to take the electrons of the faces' cut bonds. The insulator was melted and quenched between the faces by the learned potential PET-MAD, with every mass set to 25 u, under restraints that keep the channel whole, its back bonds free of anions, the anions apart and the film unpolarised. Then r²SCAN relaxed it for up to about eight steps at one k-point, with the channel's inner planes held, and lined up the two sides by the potentials at their atoms. The insulator's edges are medians over 6 cells of the glass alone, which PET-MAD quenched and r²SCAN relaxed. They are from PBE0 with 1/ε∞ of exact exchange, in one snapshot of PET-MAD's zero-point and 300 K vibrations. The channel's edges are HSE06's at r²SCAN's lattice, with the valence edge raised as spin–orbit coupling raises r²SCAN's. The code is our DFT code, but for the channel's lattice and spin–orbit shift and the glass's ε∞, which are VASP's.", "check_against_measurements": {"summary": "This method failed its check, against internal photoemission from one group on 12 channels and photoemission from seven groups on silicon. Between channels, a change in the insulator's conduction edge over the channel's valence edge was 0.68 eV off (root mean square), where 0.5 was allowed and predicting no change gives 0.70. A change of insulator was 0.69 eV off for electrons, against 0.64, and 0.87 for holes, against 0.92. Without silica, both were about twice as far off as predicting no change. Against internal photoemission, the conduction edges of insulators other than silica lay 0.5 eV too low on silicon, on average, and 0.5 eV too high on germanium. Barriers for holes were 0.7 eV too high on average, and Al₂O₃'s and HfO₂'s on silicon 0.9 to 2.3 eV too high. Nine of the alloy channels weren't compared, SiGe among them. The channel's gap, which the barrier for electrons subtracts, is unchecked, as are the density, the permittivity and the bonds.", "properties": {}}, "caveats": ["The potential feels no long-range field, and it sets where the ions near the interface end up, and so the interface's dipole. Melting eight pairs again in r²SCAN moved their mean barriers by up to 0.7 eV, and the standard errors leave that out.", "A stack has a gap if r²SCAN gives it over 0.3 eV at its one k-point. The others are averaged in, and the mean is unsound if they are the majority.", "By our own rule, a cell is partly crystallised if its cations' strongest Bragg peak is over half a perfect crystal's. Glassy ones have 0.15 to 0.4 of it, and some lie between.", "The hybrid's gaps of these glasses can miss those of real films by about 2 eV either way. Silica's is 9.9 eV against a measured 8.9 (Afanas'ev and Stesmans, 2000)."], "against_photoemission": "In this design's mean, the insulator's conduction edge over the channel's valence edge is 0.89 eV below one group's measured value, and the barrier for holes is 0.45 eV above what follows from that group's gap of the insulator.", "this_stack": {"electron_barrier_ev": 1.94, "hole_barrier_ev": 2.603, "r2scan_gap_at_one_k_point_ev": 1.099}, "mean_of_all_stacks": {"electron_barrier_ev": 1.363, "hole_barrier_ev": 3.18, "percent_with_a_gap": 100.0}, "partly_crystallised": false, "strongest_bragg_peak_of_the_cations": 0.231, "mean_atom_of_the_channel_faces": {"bonds_to_insulator_anions": 2.0, "bonds_to_insulator_cations": 0.062, "bonds_along_the_face": 0.0, "share_with_under_four_bonds": 0.0}, "largest_force_left_ev_angstrom": 0.049, "quench_ps": 14.4, "structure_from_learned_potential": {"lattice_angstrom": [[10.88, 0.0, 0.0], [0.0, 10.88, 0.0], [0.0, 0.0, 31.517]], "sites_fractional": [["Si", 0.0385, 0.0239, 0.4333], ["Si", 0.2242, 0.2463, 0.4274], ["Si", 0.978, 0.4707, 0.431], ["Si", 0.2742, 0.7627, 0.429], ["Si", 0.4719, 0.977, 0.4325], ["Si", 0.7676, 0.2688, 0.4298], ["Si", 0.5161, 0.5258, 0.4389], ["Si", 0.736, 0.7255, 0.436], ["Si", 0.1146, 0.3744, 0.3836], ["Si", 0.3731, 0.1277, 0.39], ["Si", 0.1306, 0.8758, 0.3887], ["Si", 0.3809, 0.62, 0.3887], ["Si", 0.6198, 0.3805, 0.3919], ["Si", 0.8795, 0.121, 0.3905], ["Si", 0.6277, 0.8737, 0.3929], ["Si", 0.8733, 0.6216, 0.3902], ["Si", 0.9944, 0.2451, 0.3434], ["Si", 0.2517, 0.0028, 0.3449], ["Si", 0.9991, 0.7497, 0.3471], ["Si", 0.25, 0.5007, 0.3453], ["Si", 0.5006, 0.2515, 0.3471], ["Si", 0.7496, 0.9978, 0.3476], ["Si", 0.5037, 0.7511, 0.3463], ["Si", 0.7478, 0.4992, 0.346], ["Si", 0.125, 0.125, 0.302], ["Si", 0.375, 0.375, 0.302], ["Si", 0.125, 0.625, 0.302], ["Si", 0.375, 0.875, 0.302], ["Si", 0.625, 0.125, 0.302], ["Si", 0.875, 0.375, 0.302], ["Si", 0.625, 0.625, 0.302], ["Si", 0.875, 0.875, 0.302], ["Si", 0.0, 0.0, 0.2589], ["Si", 0.25, 0.25, 0.2589], ["Si", 0.0, 0.5, 0.2589], ["Si", 0.25, 0.75, 0.2589], ["Si", 0.5, 0.0, 0.2589], ["Si", 0.75, 0.25, 0.2589], ["Si", 0.5, 0.5, 0.2589], ["Si", 0.75, 0.75, 0.2589], ["Si", 0.125, 0.375, 0.2157], ["Si", 0.375, 0.125, 0.2157], ["Si", 0.125, 0.875, 0.2157], ["Si", 0.375, 0.625, 0.2157], ["Si", 0.625, 0.375, 0.2157], ["Si", 0.875, 0.125, 0.2157], ["Si", 0.625, 0.875, 0.2157], ["Si", 0.875, 0.625, 0.2157], ["Si", 0.0, 0.25, 0.1726], ["Si", 0.25, 0.0, 0.1726], ["Si", 0.0, 0.75, 0.1726], ["Si", 0.25, 0.5, 0.1726], ["Si", 0.5, 0.25, 0.1726], ["Si", 0.75, 0.0, 0.1726], ["Si", 0.5, 0.75, 0.1726], ["Si", 0.75, 0.5, 0.1726], ["Si", 0.125, 0.125, 0.1294], ["Si", 0.375, 0.375, 0.1294], ["Si", 0.125, 0.625, 0.1294], ["Si", 0.375, 0.875, 0.1294], ["Si", 0.625, 0.125, 0.1294], ["Si", 0.875, 0.375, 0.1294], ["Si", 0.625, 0.625, 0.1294], ["Si", 0.875, 0.875, 0.1294], ["Si", 0.0037, 0.9987, 0.0872], ["Si", 0.2524, 0.2507, 0.0874], ["Si", 0.0008, 0.5005, 0.0848], ["Si", 0.2544, 0.7464, 0.0852], ["Si", 0.5054, 0.9957, 0.0868], ["Si", 0.7508, 0.2518, 0.0861], ["Si", 0.4992, 0.5043, 0.0851], ["Si", 0.7546, 0.7431, 0.0873], ["Si", 0.132, 0.3783, 0.0432], ["Si", 0.3887, 0.1313, 0.0463], ["Si", 0.1348, 0.877, 0.0441], ["Si", 0.3765, 0.6284, 0.0382], ["Si", 0.6347, 0.3853, 0.0432], ["Si", 0.8786, 0.1257, 0.0451], ["Si", 0.6292, 0.8649, 0.0452], ["Si", 0.8818, 0.6292, 0.0403], ["Si", 0.0291, 0.2262, 0.005], ["Si", 0.2527, 0.0202, 0.0051], ["Si", 0.9892, 0.7806, 0.0007], ["Si", 0.2733, 0.4775, 0.9968], ["Si", 0.492, 0.2767, 0.0033], ["Si", 0.7729, 0.9759, 0.007], ["Si", 0.5256, 0.7341, 0.9958], ["Si", 0.7375, 0.5266, 0.9972], ["O", 0.1457, 0.241, 0.6661], ["Mg", 0.7932, 0.2909, 0.744], ["O", 0.2158, 0.7029, 0.4718], ["Mg", 0.762, 0.2843, 0.6306], ["Mg", 0.2722, 0.1072, 0.6844], ["Mg", 0.5524, 0.4865, 0.8374], ["O", 0.139, 0.1198, 0.9937], ["O", 0.9633, 0.2225, 0.7452], ["Mg", 0.3541, 0.8665, 0.9158], ["Mg", 0.303, 0.0806, 0.5804], ["O", 0.7041, 0.3276, 0.5724], ["O", 0.8865, 0.8884, 0.9877], ["O", 0.8022, 0.7347, 0.794], ["O", 0.6917, 0.012, 0.9671], ["Mg", 0.5448, 0.2158, 0.5927], ["O", 0.2355, 0.9411, 0.5367], ["O", 0.4886, 0.3898, 0.7911], ["Mg", 0.5557, 0.4638, 0.6406], ["O", 0.5458, 0.2353, 0.9569], ["Mg", 0.8013, 0.5051, 0.5876], ["O", 0.7298, 0.0469, 0.5404], ["O", 0.9502, 0.2073, 0.5276], ["Mg", 0.245, 0.1224, 0.8579], ["Mg", 0.826, 0.5921, 0.8914], ["Mg", 0.9768, 0.7962, 0.6817], ["O", 0.6288, 0.2695, 0.7197], ["Mg", 0.7155, 0.7583, 0.6369], ["O", 0.5522, 0.0273, 0.899], ["Mg", 0.3128, 0.1143, 0.7649], ["O", 0.4962, 0.5293, 0.5852], ["O", 0.759, 0.5146, 0.523], ["Mg", 0.4267, 0.1213, 0.9278], ["Mg", 0.3021, 0.379, 0.7899], ["Mg", 0.0367, 0.2041, 0.7999], ["Mg", 0.3071, 0.6561, 0.8382], ["O", 0.6255, 0.6235, 0.9851], ["Mg", 0.8555, 0.0721, 0.5848], ["O", 0.2519, 0.4766, 0.8461], ["Mg", 0.8124, 0.3318, 0.5213], ["O", 0.4761, 0.0651, 0.7841], ["O", 0.6486, 0.1453, 0.6388], ["O", 0.5379, 0.768, 0.6454], ["O", 0.2323, 0.0088, 0.6323], ["Mg", 0.3797, 0.8832, 0.6523], ["O", 0.6199, 0.6336, 0.4481], ["Mg", 0.7895, 0.3148, 0.8423], ["O", 0.8717, 0.37, 0.4465], ["O", 0.0598, 0.7408, 0.6288], ["O", 0.4986, 0.7827, 0.9464], ["O", 0.7245, 0.2138, 0.7986], ["O", 0.232, 0.5075, 0.9487], ["Mg", 0.2102, 0.8299, 0.7435], ["O", 0.7757, 0.475, 0.95], ["Mg", 0.8271, 0.5346, 0.6918], ["O", 0.3803, 0.3718, 0.9907], ["O", 0.4889, 0.2768, 0.5358], ["Mg", 0.067, 0.453, 0.8445], ["O", 0.9638, 0.9761, 0.6839], ["O", 0.3731, 0.8665, 0.4471], ["Mg", 0.5774, 0.4374, 0.7361], ["Mg", 0.2208, 0.6757, 0.6537], ["O", 0.0314, 0.7151, 0.5424], ["Mg", 0.327, 0.4125, 0.9011], ["O", 0.0001, 0.973, 0.4811], ["O", 0.2923, 0.2283, 0.9061], ["O", 0.5042, 0.0251, 0.4793], ["O", 0.3653, 0.2358, 0.7217], ["Mg", 0.5423, 0.9584, 0.7347], ["Mg", 0.7611, 0.0393, 0.7881], ["O", 0.9901, 0.7982, 0.8601], ["O", 0.2136, 0.5014, 0.6362], ["Mg", 0.0529, 0.0857, 0.642], ["O", 0.7779, 0.9201, 0.6173], ["O", 0.6619, 0.9206, 0.8237], ["O", 0.9898, 0.5168, 0.8971], ["O", 0.2507, 0.7366, 0.893], ["Mg", 0.9139, 0.3616, 0.9176], ["Mg", 0.5745, 0.4369, 0.5369], ["O", 0.2068, 0.2046, 0.5517], ["O", 0.0937, 0.0333, 0.8908], ["O", 0.474, 0.514, 0.694], ["Mg", 0.66, 0.8886, 0.9198], ["O", 0.7537, 0.4735, 0.7459], ["Mg", 0.0841, 0.3192, 0.7171], ["Mg", 0.7882, 0.0361, 0.6684], ["Mg", 0.8484, 0.0801, 0.4972], ["Mg", 0.6331, 0.3729, 0.9255], ["Mg", 0.5037, 0.9938, 0.84], ["O", 0.1357, 0.1343, 0.4471], ["O", 0.9834, 0.4481, 0.5851], ["Mg", 0.7039, 0.1132, 0.9169], ["O", 0.9725, 0.2807, 0.8522], ["O", 0.4756, 0.0473, 0.5709], ["O", 0.1896, 0.0144, 0.7371], ["Mg", 0.1652, 0.8721, 0.5955], ["O", 0.3152, 0.996, 0.9588], ["O", 0.3043, 0.7611, 0.6061], ["O", 0.9447, 0.0377, 0.8029], ["Mg", 0.6083, 0.757, 0.805], ["Mg", 0.4766, 0.6932, 0.7003], ["Mg", 0.9125, 0.6188, 0.5089], ["O", 0.5058, 0.4699, 0.8992], ["O", 0.4384, 0.3159, 0.6342], ["Mg", 0.143, 0.1592, 0.932], ["Mg", 0.7495, 0.7996, 0.7361], ["O", 0.2561, 0.3424, 0.4647], ["Mg", 0.1704, 0.8658, 0.8549], ["O", 0.5487, 0.8043, 0.5474], ["Mg", 0.9239, 0.8085, 0.5873], ["O", 0.0127, 0.9776, 0.5794], ["O", 0.461, 0.4909, 0.4846], ["Mg", 0.9751, 0.8878, 0.9149], ["O", 0.3111, 0.7643, 0.6974], ["Mg", 0.3382, 0.4398, 0.5961], ["Mg", 0.0602, 0.3923, 0.6402], ["Mg", 0.3252, 0.3055, 0.5189], ["Mg", 0.0918, 0.0759, 0.5312], ["Mg", 0.9397, 0.0879, 0.8632], ["Mg", 0.5166, 0.1868, 0.6806], ["O", 0.7856, 0.6874, 0.5837], ["O", 0.3316, 0.9678, 0.8624], ["O", 0.2176, 0.214, 0.8065], ["O", 0.9004, 0.1777, 0.6326], ["Mg", 0.812, 0.8415, 0.848], ["O", 0.0036, 0.2587, 0.9555], ["Mg", 0.4662, 0.7053, 0.5912], ["Mg", 0.0779, 0.5574, 0.7391], ["O", 0.7396, 0.4896, 0.8457], ["Mg", 0.2231, 0.5222, 0.4864], ["O", 0.21, 0.4358, 0.74], ["O", 0.7267, 0.2127, 0.4762], ["O", 0.0342, 0.5143, 0.4765], ["Mg", 0.0779, 0.3332, 0.5474], ["O", 0.7995, 0.7494, 0.4821], ["Mg", 0.1053, 0.5905, 0.5827], ["O", 0.7275, 0.9831, 0.7293], ["Mg", 0.1223, 0.8252, 0.5063], ["O", 0.2033, 0.7689, 0.8036], ["O", 0.7602, 0.2703, 0.9009], ["O", 0.0523, 0.7379, 0.7348], ["O", 0.9905, 0.4615, 0.6936], ["O", 0.0003, 0.545, 0.7969], ["Mg", 0.017, 0.7301, 0.7995], ["O", 0.2262, 0.4583, 0.545], ["O", 0.0376, 0.7507, 0.9535], ["O", 0.8259, 0.9822, 0.8949], ["Mg", 0.325, 0.391, 0.6892], ["Mg", 0.1239, 0.6291, 0.9181], ["O", 0.7354, 0.4606, 0.6454], ["O", 0.7161, 0.7334, 0.8942], ["Mg", 0.5533, 0.2244, 0.7742], ["Mg", 0.421, 0.9189, 0.5244], ["O", 0.8132, 0.7151, 0.6869], ["Mg", 0.5903, 0.1402, 0.5138], ["Mg", 0.5496, 0.6512, 0.9009], ["Mg", 0.0075, 0.0385, 0.7388], ["O", 0.4936, 0.6615, 0.84], ["Mg", 0.6853, 0.6978, 0.5304], ["Mg", 0.6278, 0.9504, 0.5809], ["O", 0.4407, 0.0191, 0.6881], ["Mg", 0.8218, 0.5563, 0.7936], ["O", 0.5684, 0.7769, 0.7454]]}, "structure_after_r2scan": {"lattice_angstrom": [[10.88, 0.0, 0.0], [0.0, 10.88, 0.0], [0.0, 0.0, 31.517]], "sites_fractional": [["Si", 0.0338, 0.0241, 0.4319], ["Si", 0.2227, 0.2445, 0.4258], ["Si", 0.9769, 0.4705, 0.4302], ["Si", 0.2698, 0.7628, 0.4276], ["Si", 0.4693, 0.9764, 0.4309], ["Si", 0.7648, 0.2691, 0.4287], ["Si", 0.5099, 0.5288, 0.4367], ["Si", 0.7329, 0.7247, 0.4348], ["Si", 0.1141, 0.3747, 0.383], ["Si", 0.3721, 0.1273, 0.389], ["Si", 0.1264, 0.8761, 0.3879], ["Si", 0.3767, 0.6215, 0.3869], ["Si", 0.6164, 0.3806, 0.3918], ["Si", 0.8759, 0.1214, 0.3897], ["Si", 0.6268, 0.8745, 0.3923], ["Si", 0.872, 0.6215, 0.3899], ["Si", 0.9937, 0.2448, 0.343], ["Si", 0.2505, 0.0018, 0.3445], ["Si", 0.9975, 0.7485, 0.3464], ["Si", 0.2487, 0.4996, 0.3443], ["Si", 0.5001, 0.251, 0.3464], ["Si", 0.7485, 0.9972, 0.3466], ["Si", 0.5032, 0.7512, 0.3456], ["Si", 0.7466, 0.4982, 0.3459], ["Si", 0.125, 0.125, 0.302], ["Si", 0.375, 0.375, 0.302], ["Si", 0.125, 0.625, 0.302], ["Si", 0.375, 0.875, 0.302], ["Si", 0.625, 0.125, 0.302], ["Si", 0.875, 0.375, 0.302], ["Si", 0.625, 0.625, 0.302], ["Si", 0.875, 0.875, 0.302], ["Si", 0.0, 0.0, 0.2589], ["Si", 0.25, 0.25, 0.2589], ["Si", 0.0, 0.5, 0.2589], ["Si", 0.25, 0.75, 0.2589], ["Si", 0.5, 0.0, 0.2589], ["Si", 0.75, 0.25, 0.2589], ["Si", 0.5, 0.5, 0.2589], ["Si", 0.75, 0.75, 0.2589], ["Si", 0.125, 0.375, 0.2157], ["Si", 0.375, 0.125, 0.2157], ["Si", 0.125, 0.875, 0.2157], ["Si", 0.375, 0.625, 0.2157], ["Si", 0.625, 0.375, 0.2157], ["Si", 0.875, 0.125, 0.2157], ["Si", 0.625, 0.875, 0.2157], ["Si", 0.875, 0.625, 0.2157], ["Si", 0.0, 0.25, 0.1726], ["Si", 0.25, 0.0, 0.1726], ["Si", 0.0, 0.75, 0.1726], ["Si", 0.25, 0.5, 0.1726], ["Si", 0.5, 0.25, 0.1726], ["Si", 0.75, 0.0, 0.1726], ["Si", 0.5, 0.75, 0.1726], ["Si", 0.75, 0.5, 0.1726], ["Si", 0.125, 0.125, 0.1294], ["Si", 0.375, 0.375, 0.1294], ["Si", 0.125, 0.625, 0.1294], ["Si", 0.375, 0.875, 0.1294], ["Si", 0.625, 0.125, 0.1294], ["Si", 0.875, 0.375, 0.1294], ["Si", 0.625, 0.625, 0.1294], ["Si", 0.875, 0.875, 0.1294], ["Si", 0.0023, 0.9997, 0.0868], ["Si", 0.2514, 0.2509, 0.0869], ["Si", 0.0005, 0.5004, 0.0848], ["Si", 0.2528, 0.7474, 0.085], ["Si", 0.5042, 0.9961, 0.0864], ["Si", 0.7505, 0.2512, 0.0864], ["Si", 0.4966, 0.505, 0.0855], ["Si", 0.7526, 0.7445, 0.0871], ["Si", 0.1291, 0.3768, 0.0423], ["Si", 0.3848, 0.129, 0.0453], ["Si", 0.1308, 0.8763, 0.0433], ["Si", 0.3737, 0.6278, 0.0376], ["Si", 0.6289, 0.3822, 0.0446], ["Si", 0.8755, 0.1252, 0.044], ["Si", 0.6261, 0.8645, 0.0443], ["Si", 0.8787, 0.6283, 0.0406], ["Si", 0.0257, 0.226, 0.0034], ["Si", 0.2469, 0.0197, 0.0039], ["Si", 0.9843, 0.7795, 0.0001], ["Si", 0.2712, 0.4751, 0.9961], ["Si", 0.4886, 0.2749, 0.0027], ["Si", 0.7691, 0.9751, 0.0058], ["Si", 0.5246, 0.7311, 0.9948], ["Si", 0.7313, 0.5224, 0.9998], ["O", 0.1322, 0.2365, 0.6635], ["Mg", 0.7847, 0.2893, 0.7421], ["O", 0.2129, 0.7029, 0.4705], ["Mg", 0.7476, 0.2782, 0.6297], ["Mg", 0.2601, 0.1046, 0.6827], ["Mg", 0.5477, 0.4858, 0.8359], ["O", 0.1349, 0.1197, 0.9911], ["O", 0.9535, 0.2161, 0.7438], ["Mg", 0.3487, 0.8618, 0.9149], ["Mg", 0.2918, 0.0766, 0.5796], ["O", 0.6941, 0.3252, 0.5713], ["O", 0.8828, 0.8879, 0.9859], ["O", 0.796, 0.7352, 0.7925], ["O", 0.6882, 0.012, 0.9658], ["Mg", 0.5314, 0.2183, 0.5906], ["O", 0.2271, 0.9388, 0.5353], ["O", 0.4799, 0.3897, 0.7896], ["Mg", 0.546, 0.4648, 0.6391], ["O", 0.542, 0.2326, 0.9563], ["Mg", 0.7912, 0.5002, 0.5864], ["O", 0.7211, 0.0451, 0.5392], ["O", 0.9426, 0.2054, 0.5259], ["Mg", 0.2405, 0.1191, 0.8562], ["Mg", 0.8478, 0.6216, 0.8771], ["Mg", 0.9669, 0.7909, 0.6808], ["O", 0.6192, 0.2658, 0.7179], ["Mg", 0.7052, 0.7549, 0.6353], ["O", 0.5454, 0.028, 0.8975], ["Mg", 0.3044, 0.1143, 0.7626], ["O", 0.4887, 0.5305, 0.5834], ["O", 0.7502, 0.5112, 0.5209], ["Mg", 0.4199, 0.1188, 0.9276], ["Mg", 0.2931, 0.3785, 0.7893], ["Mg", 0.0305, 0.1967, 0.798], ["Mg", 0.2997, 0.6557, 0.8382], ["O", 0.6244, 0.6209, 0.9837], ["Mg", 0.845, 0.0661, 0.584], ["O", 0.2456, 0.4749, 0.8452], ["Mg", 0.8035, 0.3275, 0.5214], ["O", 0.4668, 0.0672, 0.783], ["O", 0.6326, 0.1381, 0.6356], ["O", 0.5282, 0.7664, 0.6444], ["O", 0.2218, 0.004, 0.6311], ["Mg", 0.3687, 0.8801, 0.652], ["O", 0.6147, 0.6351, 0.4452], ["Mg", 0.786, 0.3197, 0.8407], ["O", 0.8706, 0.3689, 0.4441], ["O", 0.05, 0.7372, 0.6278], ["O", 0.4964, 0.7795, 0.9454], ["O", 0.7175, 0.2169, 0.7974], ["O", 0.2285, 0.5048, 0.948], ["Mg", 0.2006, 0.8276, 0.743], ["O", 0.7702, 0.4556, 0.956], ["Mg", 0.8175, 0.5313, 0.6895], ["O", 0.3793, 0.3713, 0.9891], ["O", 0.4816, 0.2789, 0.5326], ["Mg", 0.0606, 0.4474, 0.8436], ["O", 0.9533, 0.9698, 0.6828], ["O", 0.3705, 0.8658, 0.4441], ["Mg", 0.5685, 0.4348, 0.7341], ["Mg", 0.2111, 0.6737, 0.6531], ["O", 0.0241, 0.7136, 0.5415], ["Mg", 0.3233, 0.4107, 0.8999], ["O", 0.9947, 0.9728, 0.4795], ["O", 0.2861, 0.2257, 0.9047], ["O", 0.499, 0.0247, 0.4778], ["O", 0.3532, 0.2335, 0.7184], ["Mg", 0.5322, 0.9572, 0.7342], ["Mg", 0.7504, 0.0427, 0.786], ["O", 0.971, 0.7822, 0.8611], ["O", 0.2041, 0.5004, 0.6349], ["Mg", 0.0402, 0.0816, 0.641], ["O", 0.7682, 0.9157, 0.6158], ["O", 0.6521, 0.9231, 0.8209], ["O", 0.9849, 0.5163, 0.8958], ["O", 0.2411, 0.7352, 0.8924], ["Mg", 0.8994, 0.3725, 0.9203], ["Mg", 0.5656, 0.4384, 0.5348], ["O", 0.1963, 0.2009, 0.5507], ["O", 0.0846, 0.0296, 0.8888], ["O", 0.4648, 0.5131, 0.6926], ["Mg", 0.6545, 0.8899, 0.918], ["O", 0.7441, 0.4714, 0.743], ["Mg", 0.0745, 0.3136, 0.7155], ["Mg", 0.7777, 0.0317, 0.6671], ["Mg", 0.8407, 0.0774, 0.4962], ["Mg", 0.6287, 0.3726, 0.9261], ["Mg", 0.4954, 0.9942, 0.8387], ["O", 0.133, 0.133, 0.4445], ["O", 0.9751, 0.4463, 0.5833], ["Mg", 0.6955, 0.1163, 0.9162], ["O", 0.9676, 0.2776, 0.8491], ["O", 0.4643, 0.0501, 0.5679], ["O", 0.178, 0.0126, 0.7366], ["Mg", 0.1552, 0.868, 0.5943], ["O", 0.3105, 0.9912, 0.9581], ["O", 0.2937, 0.757, 0.6049], ["O", 0.932, 0.0296, 0.803], ["Mg", 0.6018, 0.7563, 0.8045], ["Mg", 0.4677, 0.6922, 0.6996], ["Mg", 0.9057, 0.6145, 0.5087], ["O", 0.503, 0.4673, 0.8979], ["O", 0.4281, 0.3179, 0.6319], ["Mg", 0.133, 0.1602, 0.9292], ["Mg", 0.7399, 0.7994, 0.7346], ["O", 0.2556, 0.3385, 0.4635], ["Mg", 0.1613, 0.8641, 0.8553], ["O", 0.5405, 0.8057, 0.5469], ["Mg", 0.914, 0.8055, 0.5866], ["O", 0.0028, 0.9742, 0.5782], ["O", 0.4498, 0.4999, 0.4822], ["Mg", 0.9605, 0.8842, 0.9147], ["O", 0.3012, 0.7616, 0.6968], ["Mg", 0.3299, 0.4417, 0.595], ["Mg", 0.0516, 0.3916, 0.6391], ["Mg", 0.3148, 0.2998, 0.519], ["Mg", 0.0819, 0.0727, 0.5309], ["Mg", 0.9299, 0.093, 0.863], ["Mg", 0.5049, 0.1832, 0.6791], ["O", 0.7778, 0.6824, 0.5825], ["O", 0.325, 0.9641, 0.8616], ["O", 0.2109, 0.2115, 0.805], ["O", 0.8846, 0.17, 0.6323], ["Mg", 0.8053, 0.8549, 0.8445], ["O", 0.997, 0.261, 0.9541], ["Mg", 0.457, 0.7058, 0.5902], ["Mg", 0.0674, 0.5526, 0.7384], ["O", 0.7364, 0.4958, 0.8427], ["Mg", 0.2283, 0.5214, 0.4855], ["O", 0.1994, 0.4316, 0.739], ["O", 0.7214, 0.2127, 0.4746], ["O", 0.0323, 0.5138, 0.4757], ["Mg", 0.0696, 0.3318, 0.5459], ["O", 0.7939, 0.7476, 0.4813], ["Mg", 0.0968, 0.5896, 0.5821], ["O", 0.7175, 0.9824, 0.7277], ["Mg", 0.1152, 0.8225, 0.5051], ["O", 0.1917, 0.7685, 0.8036], ["O", 0.7539, 0.2723, 0.8987], ["O", 0.0438, 0.7334, 0.7336], ["O", 0.9805, 0.4573, 0.6924], ["O", 0.9901, 0.543, 0.7967], ["Mg", 0.0077, 0.7279, 0.798], ["O", 0.2201, 0.4547, 0.5437], ["O", 0.0324, 0.7478, 0.9529], ["O", 0.8177, 0.9848, 0.8934], ["Mg", 0.3163, 0.3911, 0.6881], ["Mg", 0.119, 0.6252, 0.9184], ["O", 0.7251, 0.4562, 0.6439], ["O", 0.7143, 0.7377, 0.8916], ["Mg", 0.5466, 0.2248, 0.7737], ["Mg", 0.4139, 0.9197, 0.5233], ["O", 0.8023, 0.7119, 0.6855], ["Mg", 0.5829, 0.14, 0.5128], ["Mg", 0.5556, 0.6474, 0.8997], ["Mg", 0.9956, 0.0316, 0.7376], ["O", 0.4875, 0.6611, 0.8398], ["Mg", 0.6776, 0.6998, 0.53], ["Mg", 0.6159, 0.9558, 0.582], ["O", 0.429, 0.0153, 0.6875], ["Mg", 0.8125, 0.556, 0.7896], ["O", 0.5594, 0.7755, 0.7449]]}, "definitions": "The barrier for holes is the channel's valence edge less the insulator's, and that for electrons is the insulator's conduction edge less the channel's. By our own rule, the glass's valence edge passes over one filled level for every 20 anions, which in oxides usually puts it 0.2 to 0.7 eV under the highest, and with nitrogen can put it further. Its conduction edge passes over up to as many empty levels that are spread over fewer than ten atoms.", "run_times": ["r²SCAN and HSE06 on the channel's crystal in our DFT code (8 atoms): 26 s on 16 vCPUs (Intel Xeon).", "melt, quench and vibrations of the glass with PET-MAD, 6 runs (132 atoms): 2,167 to 2,276 s each on 4 vCPUs (AMD EPYC).", "r²SCAN relaxation of the glass in our DFT code, 6 runs (132 atoms): 111 to 925 s each on 16 vCPUs (AMD EPYC, Intel Xeon).", "levels of the glass in our DFT code, once with HSE06 and twice with dielectric-dependent PBE0, 6 runs (132 atoms): 323 to 548 s each on 16 vCPUs (AMD EPYC).", "melt and quench of the insulator on the channel with PET-MAD, 10 runs (250 atoms): 1,084 to 1,593 s each on 16 vCPUs (AMD EPYC).", "r²SCAN relaxation of the stack in our DFT code, 10 runs (250 atoms): 84 to 141 s each on 16 vCPUs (AMD EPYC, Intel Xeon)."]}